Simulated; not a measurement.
{"formula": "In2(N2H6)F8·2H2O", "space_group": "P-1", "property": "orbital make-up of the electronic states", "method": {"name": "r²SCAN+rVV10, with Löwdin's projections of the states", "program": "our DFT code", "known_error": "In our tests on 61 crystals, our DFT code and VASP agreed within 0.05 eV on a centre and 1 point on a share nine times in ten, but another choice of orbitals often changes a share by 10 to 60% of itself, and typically moves a centre by 0.1 eV, or by 0.3 for an early metal's d and 0.7 for a metal's p."}, "notes": ["Our DFT code projects the states on free atoms' orbitals, made orthogonal by Löwdin's method, and our own script averages over energy, so counts and shares are approximate.", "A shell's centre is the mean energy of the middle 80% of its filled states, over all its element's atoms, and its marks are the means around their 10% and 90% points. Its count includes its share of the bonds, so a formally empty shell has one too.", "What a shell has below the lowest energy that is counted, as in the 2s bands of N, O and F, is left out, so its count can be short.", "Energies are from the valence-band top, and states are counted down to −12 eV, or −17 for In 5s. A shell may have gaps between its marks, so its centre is a mean and needn't be a level. Weight in a distant band can pull a mark far out, and the centre too.", "The shares of the highest filled and the lowest empty state are means over any states that are degenerate with them. Those within 0.3 eV can differ, since a flatter band nearby can outweigh that state.", "The rest of the states lies in shells that aren't named, such as most elements' outer s, or in no orbital, as between the atoms.", "These states are calculated without spin–orbit coupling, which would split In 5p.", "The remaining notes are on the crystal's structure and ground state.", "The gap in r²SCAN+rVV10 is typically 20 to 30% too narrow, by our tests."], "values": {"filled_shells": {"N 2p": {"electrons_per_atom": 3.7, "centre_eV": -6.04, "lower_mark_eV": -7.7, "upper_mark_eV": -2.1}, "H 1s": {"electrons_per_atom": 0.4, "centre_eV": -5.78, "lower_mark_eV": -7.7, "upper_mark_eV": -3.6}, "In 5s": {"electrons_per_atom": 0.4, "centre_eV": -4.15, "lower_mark_eV": -4.9, "upper_mark_eV": -2.9}, "In 5p": {"electrons_per_atom": 0.6, "centre_eV": -2.44, "lower_mark_eV": -3.7, "upper_mark_eV": -1.3}, "O 2p": {"electrons_per_atom": 5.0, "centre_eV": -2.58, "lower_mark_eV": -6.0, "upper_mark_eV": -0.1}, "F 2p": {"electrons_per_atom": 5.7, "centre_eV": -1.27, "lower_mark_eV": -3.4, "upper_mark_eV": -0.3}}, "shares_within_0.3_eV_of_the_valence_band_top_percent": {"F 2p": 63, "O 2p": 34, "N 2p": 2, "the rest": 2}, "shares_within_0.3_eV_of_the_conduction_band_bottom_percent": {"In 5s": 50, "H 1s": 17, "F 2p": 8, "In 5p": 2, "O 2p": 2, "N 2p": 1, "the rest": 20}, "shares_of_the_highest_filled_state_percent": {"O 2p": 51, "F 2p": 46, "N 2p": 1, "the rest": 2}, "shares_of_the_lowest_empty_state_percent": {"In 5s": 50, "H 1s": 19, "F 2p": 7, "O 2p": 2, "N 2p": 1, "the rest": 21}}, "structure": {"cell": {"a": 5.725, "b": 6.148, "c": 6.743, "alpha": 70.21, "beta": 89.8, "gamma": 81.11}, "sites": [["N", "2i", 0.0632, 0.0345, 0.0732], ["H", "2i", 0.0516, 0.9427, 0.8098], ["H", "2i", 0.0989, 0.3858, 0.2901], ["H", "2i", 0.119, 0.1916, 0.9877], ["H", "2i", 0.2055, 0.9044, 0.1429], ["H", "2i", 0.2301, 0.1325, 0.4439], ["In", "2i", 0.4379, 0.5861, 0.7226], ["O", "2i", 0.2432, 0.2668, 0.3117], ["F", "2i", 0.1391, 0.4264, 0.7783], ["F", "2i", 0.2166, 0.9173, 0.6334], ["F", "2i", 0.3744, 0.6794, 0.0072], ["F", "2i", 0.3869, 0.6918, 0.3829]], "relaxed_in": "r²SCAN+rVV10", "starting_structure": "a measured one from the Crystallography Open Database"}, "ground_state": {"method": "r²SCAN+rVV10", "program": "our DFT code", "energy_above_hull_meV_per_atom": 38, "magnetic_order": "none"}, "run_times": {"this_property": ["Our DFT code, r²SCAN+rVV10 single point with density of states (24 atoms, 100 k-points, 900-point k-mesh for the density of states): 52 s on 16 vCPUs (AMD EPYC)."]}}